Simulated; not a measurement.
{"material": "monolayer GaTe on TiN(100)", "family": "contacts to monolayer semiconductors", "design": {"channel": "GaTe", "contact": "TiN", "face": null}, "system": "monolayer GaTe on TiN(100)", "channel": "GaTe", "contact": "TiN", "contact_structure": "rock salt", "contact_face": "(100)", "method": "One unstrained sheet on a slab of the contact, relaxed in r²SCAN+rVV10 by our DFT code, with 0.1 eV of Gaussian smearing, from a structure that the learned potential PET-MAD had chosen and relaxed. The free sheet's HSE06 band edges, with spin–orbit shifts from r²SCAN in VASP, are placed by the electrostatic potential at the sheet's innermost atoms. The values are the cells' weighted mean.", "check_against_measurements": {"summary": "Against published spectra of 18 monolayers on clean conductors (such as those of Bruix et al.), hole barriers were 0.20 eV off (root mean square, and 0.64 at worst), and the change from one channel to another 0.13 eV off, while three monolayer transistors' electron barriers (Xing et al. and Liu et al.) were 0.16 to 0.63 eV under the calculated ones. The change from one contact to another is much less sure: in those spectra it was 0.23 eV off, no better than predicting no change (0.20), and in devices, mostly of thicker flakes that were calculated as one sheet, it was 0.34 eV off against 0.42, a gain that rests on one laboratory's series, with only 5 of 14 large calculated changes measured at half their size or more. One more measured contact gave no result, as its relaxation didn't settle. A later comparison, with one spectrum each of MoSSe, WSSe, PtTe₂, phosphorene, arsenene and PbI₂ (such as that of Sakano et al.), was worse: their hole barriers were 0.38 eV off (0.73 for phosphorene), and a change of channel 0.41 eV, against 0.73 for predicting none. Beyond those, only the dichalcogenides of Mo and W, PtSe₂, InSe and GaSe were compared. The other properties, the metallic compounds and most of the other contacts weren't.", "properties": {"electron barrier": {"bar": "missed, with an error of 0.23 eV in a change of contact in spectra, against 0.20 for predicting no change, though it met the bar in devices and, over all the spectra, for a change of channel", "least_change_taken_as_resolved": "0.45 eV"}, "hole barrier": {"bar": "missed, with an error of 0.23 eV in a change of contact in spectra, against 0.20 for predicting no change, though it met the bar in devices and, over all the spectra, for a change of channel", "least_change_taken_as_resolved": "0.45 eV"}}, "failed": {"a barrier's change between two contacts, against spectra": "an error in a change of 0.23 eV, against a bar of 0.40 and 0.20 for predicting no change, though it beat that against devices"}}, "limits": "This is an ideal, clean and static contact to an undoped sheet, unlike a metal that is evaporated straight onto one. The free sheet's edges are moved rigidly, which leaves out the contact's screening of the gap and the mixing of their states. Barriers read from transistors can be far lower. Only pure Fe, Co and Ni have spin, and no charge density wave is looked for, though a contact's free top layer can relax into one. The sheet can shift one thin slab's work function by up to about 0.3 eV.", "definitions": "The electron barrier is the sheet's conduction edge less the Fermi level, and the hole barrier the Fermi level less its valence edge. The spacing is between the two facing planes of atoms. The work of separation parts the two without letting either relax.", "free_sheet": {"structure": "GaSe type", "lattice_A": [4.064, 4.064], "ionisation_energy_eV": 5.626, "electron_affinity_eV": 3.504}, "values": {"electron_barrier_eV": 0.22, "hole_barrier_eV": 1.903, "work_function_of_slab_underside_eV": 2.814, "vacuum_level_change_on_adding_sheet_eV": 0.961, "rigid_work_of_separation_J_per_m2": 0.517, "spacing_between_outer_planes_A": 3.234}, "cells": [{"contact_thickness": "5 planes", "contact_strains": [-0.0004, -0.0381], "area_A2": 42.91, "weight": 0.5, "values": {"electron_barrier_eV": 0.234, "hole_barrier_eV": 1.889, "work_function_of_slab_underside_eV": 2.805, "vacuum_level_change_on_adding_sheet_eV": 0.985, "rigid_work_of_separation_J_per_m2": 0.529, "spacing_between_outer_planes_A": 3.222}, "largest_force_eV_per_A": 0.011, "structure_from_learned_potential": {"cell_A": [[4.064, 0.0, 0.0], [-2.032, 10.558, 0.0], [0.0, 0.0, 30.936]], "symbols": ["Ga", "Ga", "Te", "Te", "Ga", "Ga", "Te", "Te", "Ga", "Ga", "Te", "Te", "Ti", "Ti", "Ti", "Ti", "Ti", "N", "N", "N", "N", "N", "Ti", "Ti", "Ti", "Ti", "Ti", "N", "N", "N", "N", "N", "Ti", "Ti", "Ti", "Ti", "Ti", "N", "N", "N", "N", "N", "Ti", "Ti", "Ti", "Ti", "Ti", "N", "N", "N", "N", "N", "Ti", "Ti", "Ti", "Ti", "Ti", "N", "N", "N", "N", "N"], "positions_A": [[0.012, 7.479, 22.646], [0.009, 7.481, 20.217], [0.008, 9.84, 23.891], [0.011, 9.818, 18.949], [2.039, 11.026, 22.644], [2.043, 11.019, 20.22], [2.044, 13.368, 23.913], [2.043, 13.393, 18.956], [0.012, 14.556, 22.66], [0.01, 14.555, 20.238], [0.013, 16.891, 23.936], [0.01, 16.883, 18.905], [2.032, 2.112, 15.522], [0.0, -0.003, 15.521], [2.033, 6.334, 15.581], [-0.0, 4.219, 15.538], [0.0, 8.448, 15.537], [2.033, 0.012, 15.664], [2.033, 8.458, 15.71], [2.033, 4.216, 15.71], [0.001, 2.104, 15.664], [0.002, 6.338, 15.698], [0.0, 2.112, 13.502], [2.032, 0.0, 13.502], [0.0, 6.335, 13.502], [2.032, 4.223, 13.502], [2.032, 8.446, 13.502], [0.0, 0.0, 13.504], [0.0, 8.446, 13.504], [0.0, 4.223, 13.504], [2.032, 2.112, 13.504], [2.032, 6.335, 13.504], [2.032, 2.112, 11.37], [0.0, 0.0, 11.37], [2.032, 6.335, 11.37], [0.0, 4.223, 11.37], [0.0, 8.446, 11.37], [2.032, 0.0, 11.362], [2.032, 8.446, 11.362], [2.032, 4.223, 11.362], [0.0, 2.112, 11.362], [0.0, 6.335, 11.362], [0.0, 2.112, 9.23], [2.032, 0.0, 9.23], [0.0, 6.335, 9.23], [2.032, 4.223, 9.23], [2.032, 8.446, 9.23], [0.0, 0.0, 9.229], [0.0, 8.446, 9.229], [0.0, 4.223, 9.229], [2.032, 2.112, 9.229], [2.032, 6.335, 9.229], [2.032, 2.112, 7.211], [0.0, 0.0, 7.211], [2.032, 6.335, 7.211], [0.0, 4.223, 7.211], [0.0, 8.446, 7.211], [2.032, 0.0, 7.0], [2.032, 8.446, 7.0], [2.032, 4.223, 7.0], [0.0, 2.112, 7.0], [0.0, 6.335, 7.0]]}, "structure_after_dft": {"cell_A": [[4.064, 0.0, 0.0], [-2.032, 10.558, 0.0], [0.0, 0.0, 30.936]], "symbols": ["Ga", "Ga", "Te", "Te", "Ga", "Ga", "Te", "Te", "Ga", "Ga", "Te", "Te", "Ti", "Ti", "Ti", "Ti", "Ti", "N", "N", "N", "N", "N", "Ti", "Ti", "Ti", "Ti", "Ti", "N", "N", "N", "N", "N", "Ti", "Ti", "Ti", "Ti", "Ti", "N", "N", "N", "N", "N", "Ti", "Ti", "Ti", "Ti", "Ti", "N", "N", "N", "N", "N", "Ti", "Ti", "Ti", "Ti", "Ti", "N", "N", "N", "N", "N"], "positions_A": [[0.01, 7.48, 22.565], [0.008, 7.48, 20.12], [0.014, 9.835, 23.811], [0.009, 9.815, 18.85], [2.046, 11.02, 22.562], [2.041, 11.026, 20.114], [2.042, 13.366, 23.83], [2.04, 13.412, 18.858], [0.01, 14.56, 22.591], [0.007, 14.554, 20.154], [0.01, 16.899, 23.853], [0.008, 16.877, 18.822], [2.032, 2.113, 15.545], [-0.0, -0.002, 15.541], [2.032, 6.334, 15.601], [0.001, 4.211, 15.566], [-0.0, 8.458, 15.564], [2.032, 0.011, 15.655], [2.032, 8.456, 15.698], [2.032, 4.213, 15.7], [-0.0, 2.099, 15.656], [0.0, 6.336, 15.693], [0.0, 2.112, 13.525], [2.032, 0.0, 13.525], [0.0, 6.335, 13.525], [2.032, 4.223, 13.525], [2.032, 8.446, 13.525], [0.0, 0.0, 13.524], [0.0, 8.446, 13.524], [0.0, 4.223, 13.524], [2.032, 2.112, 13.524], [2.032, 6.335, 13.524], [2.032, 2.112, 11.385], [0.0, 0.0, 11.385], [2.032, 6.335, 11.385], [0.0, 4.223, 11.385], [0.0, 8.446, 11.385], [2.032, 0.0, 11.394], [2.032, 8.446, 11.394], [2.032, 4.223, 11.394], [0.0, 2.112, 11.394], [0.0, 6.335, 11.394], [0.0, 2.112, 9.269], [2.032, 0.0, 9.269], [0.0, 6.335, 9.269], [2.032, 4.223, 9.269], [2.032, 8.446, 9.269], [0.0, 0.0, 9.264], [0.0, 8.446, 9.264], [0.0, 4.223, 9.264], [2.032, 2.112, 9.264], [2.032, 6.335, 9.264], [2.032, 2.112, 7.25], [0.0, 0.0, 7.25], [2.032, 6.335, 7.25], [0.0, 4.223, 7.25], [0.0, 8.446, 7.25], [2.032, 0.0, 7.064], [2.032, 8.446, 7.064], [2.032, 4.223, 7.064], [0.0, 2.112, 7.064], [0.0, 6.335, 7.064]]}}, {"contact_thickness": "6 planes", "contact_strains": [-0.0004, -0.0381], "area_A2": 42.91, "weight": 0.5, "values": {"electron_barrier_eV": 0.206, "hole_barrier_eV": 1.917, "work_function_of_slab_underside_eV": 2.824, "vacuum_level_change_on_adding_sheet_eV": 0.937, "rigid_work_of_separation_J_per_m2": 0.505, "spacing_between_outer_planes_A": 3.246}, "largest_force_eV_per_A": 0.027, "structure_from_learned_potential": {"cell_A": [[4.064, 0.0, 0.0], [-2.032, 10.558, 0.0], [0.0, 0.0, 33.082]], "symbols": ["Ga", "Ga", "Te", "Te", "Ga", "Ga", "Te", "Te", "Ga", "Ga", "Te", "Te", "Ti", "Ti", "Ti", "Ti", "Ti", "N", "N", "N", "N", "N", "Ti", "Ti", "Ti", "Ti", "Ti", "N", "N", "N", "N", "N", "Ti", "Ti", "Ti", "Ti", "Ti", "N", "N", "N", "N", "N", "Ti", "Ti", "Ti", "Ti", "Ti", "N", "N", "N", "N", "N", "Ti", "Ti", "Ti", "Ti", "Ti", "N", "N", "N", "N", "N", "Ti", "Ti", "Ti", "Ti", "Ti", "N", "N", "N", "N", "N"], "positions_A": [[2.032, 4.024, 24.809], [2.035, 4.016, 22.385], [2.032, 6.36, 26.082], [2.035, 6.342, 21.05], [4.063, 7.504, 24.79], [4.066, 7.5, 22.361], [4.063, 9.865, 26.035], [4.066, 9.839, 21.098], [2.031, 11.055, 24.792], [2.034, 11.041, 22.368], [2.032, 13.395, 26.063], [2.036, 13.413, 21.101], [2.032, 2.113, 17.669], [0.0, -0.002, 17.668], [2.032, 6.335, 17.727], [0.0, 4.219, 17.686], [0.0, 8.45, 17.684], [2.032, 0.013, 17.81], [2.033, 8.459, 17.857], [2.033, 4.218, 17.858], [0.0, 2.104, 17.811], [0.001, 6.339, 17.846], [0.0, 2.112, 15.637], [2.032, 0.0, 15.637], [0.0, 6.335, 15.637], [2.032, 4.223, 15.637], [2.032, 8.446, 15.637], [0.0, 0.0, 15.665], [0.0, 8.446, 15.665], [0.0, 4.223, 15.665], [2.032, 2.112, 15.665], [2.032, 6.335, 15.665], [2.032, 2.112, 13.558], [0.0, 0.0, 13.558], [2.032, 6.335, 13.558], [0.0, 4.223, 13.558], [0.0, 8.446, 13.558], [2.032, 0.0, 13.48], [2.032, 8.446, 13.48], [2.032, 4.223, 13.48], [0.0, 2.112, 13.48], [0.0, 6.335, 13.48], [0.0, 2.112, 11.326], [2.032, 0.0, 11.326], [0.0, 6.335, 11.326], [2.032, 4.223, 11.326], [2.032, 8.446, 11.326], [0.0, 0.0, 11.393], [0.0, 8.446, 11.393], [0.0, 4.223, 11.393], [2.032, 2.112, 11.393], [2.032, 6.335, 11.393], [2.032, 2.112, 9.243], [0.0, 0.0, 9.243], [2.032, 6.335, 9.243], [0.0, 4.223, 9.243], [0.0, 8.446, 9.243], [2.032, 0.0, 9.217], [2.032, 8.446, 9.217], [2.032, 4.223, 9.217], [0.0, 2.112, 9.217], [0.0, 6.335, 9.217], [0.0, 2.112, 7.212], [2.032, 0.0, 7.212], [0.0, 6.335, 7.212], [2.032, 4.223, 7.212], [2.032, 8.446, 7.212], [0.0, 0.0, 7.0], [0.0, 8.446, 7.0], [0.0, 4.223, 7.0], [2.032, 2.112, 7.0], [2.032, 6.335, 7.0]]}, "structure_after_dft": {"cell_A": [[4.064, 0.0, 0.0], [-2.032, 10.558, 0.0], [0.0, 0.0, 33.082]], "symbols": ["Ga", "Ga", "Te", "Te", "Ga", "Ga", "Te", "Te", "Ga", "Ga", "Te", "Te", "Ti", "Ti", "Ti", "Ti", "Ti", "N", "N", "N", "N", "N", "Ti", "Ti", "Ti", "Ti", "Ti", "N", "N", "N", "N", "N", "Ti", "Ti", "Ti", "Ti", "Ti", "N", "N", "N", "N", "N", "Ti", "Ti", "Ti", "Ti", "Ti", "N", "N", "N", "N", "N", "Ti", "Ti", "Ti", "Ti", "Ti", "N", "N", "N", "N", "N", "Ti", "Ti", "Ti", "Ti", "Ti", "N", "N", "N", "N", "N"], "positions_A": [[2.032, 4.022, 24.736], [2.03, 4.019, 22.301], [2.032, 6.362, 25.998], [2.032, 6.341, 20.97], [4.064, 7.501, 24.711], [4.064, 7.504, 22.268], [4.066, 9.857, 25.956], [4.063, 9.842, 21.005], [2.034, 11.044, 24.71], [2.031, 11.05, 22.267], [2.032, 13.389, 25.978], [2.03, 13.432, 21.009], [2.032, 2.111, 17.667], [-0.0, -0.002, 17.664], [2.032, 6.336, 17.719], [0.0, 4.212, 17.686], [-0.0, 8.458, 17.684], [2.032, 0.011, 17.788], [2.032, 8.455, 17.833], [2.032, 4.215, 17.833], [0.0, 2.098, 17.79], [0.0, 6.336, 17.82], [0.0, 2.112, 15.639], [2.032, 0.0, 15.639], [0.0, 6.335, 15.639], [2.032, 4.223, 15.639], [2.032, 8.446, 15.639], [0.0, 0.0, 15.677], [0.0, 8.446, 15.677], [0.0, 4.223, 15.677], [2.032, 2.112, 15.677], [2.032, 6.335, 15.677], [2.032, 2.112, 13.567], [0.0, 0.0, 13.567], [2.032, 6.335, 13.567], [0.0, 4.223, 13.567], [0.0, 8.446, 13.567], [2.032, 0.0, 13.5], [2.032, 8.446, 13.5], [2.032, 4.223, 13.5], [0.0, 2.112, 13.5], [0.0, 6.335, 13.5], [0.0, 2.112, 11.359], [2.032, 0.0, 11.359], [0.0, 6.335, 11.359], [2.032, 4.223, 11.359], [2.032, 8.446, 11.359], [0.0, 0.0, 11.43], [0.0, 8.446, 11.43], [0.0, 4.223, 11.43], [2.032, 2.112, 11.43], [2.032, 6.335, 11.43], [2.032, 2.112, 9.3], [0.0, 0.0, 9.3], [2.032, 6.335, 9.3], [0.0, 4.223, 9.3], [0.0, 8.446, 9.3], [2.032, 0.0, 9.254], [2.032, 8.446, 9.254], [2.032, 4.223, 9.254], [0.0, 2.112, 9.254], [0.0, 6.335, 9.254], [0.0, 2.112, 7.268], [2.032, 0.0, 7.268], [0.0, 6.335, 7.268], [2.032, 4.223, 7.268], [2.032, 8.446, 7.268], [0.0, 0.0, 7.076], [0.0, 8.446, 7.076], [0.0, 4.223, 7.076], [2.032, 2.112, 7.076], [2.032, 6.335, 7.076]]}}], "notes_on_the_results": {"notes": ["in the slab's own method the sheet's conduction edge lies at +0.03 eV from the Fermi level, so with 0.1 eV of smearing electrons enter that band and hold the Fermi level there; the electron barrier uses HSE06's edge with its spin–orbit shift, which lies at +0.19 eV from that one"]}, "run_times": ["starting structure from the learned potential PET-MAD, 2 runs (62 to 72 atoms): 29 to 43 s each on 16 vCPUs (AMD EPYC).", "r²SCAN+rVV10 relaxation in our DFT code, 2 runs (62 to 72 atoms): 312 to 384 s each on 16 vCPUs (AMD EPYC).", "r²SCAN+rVV10 single point in our DFT code (62 atoms): 103 s on 16 vCPUs (AMD EPYC).", "r²SCAN+rVV10 single points on the whole and its two parts in our DFT code, 2 runs (62 to 72 atoms): 135 to 249 s each on 16 vCPUs (AMD EPYC, Intel Xeon).", "r²SCAN+rVV10 single point in our DFT code (72 atoms): 107 s on 60 vCPUs (AMD EPYC)."]}